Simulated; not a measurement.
{"formula": "K3P6N11", "space_group": "P4_132", "property": "point defect", "of": {"defect": "interstitial N"}, "method": {"name": "r²SCAN supercell at one k-point, searched from several starting structures in PBEsol, relaxed in VASP, given its energies by single points in our DFT code, corrected for its size, and set against HSE06's band edges", "program": "VASP 6.6.1 for the supercells' structures, with our DFT code for their energies, our DFT code for the band edges and the permittivity, and pydefect 0.10.1 for the correction", "known_error": "This sort of defect wasn't checked systematically, but donors' levels deeper than 0.1 eV were 0.4 eV from measured ones on average, and anion vacancies' 0.6 eV; formation energies were 0.5 eV off for Schottky and Frenkel pairs, nearly all in halides, and a like calculation of neutral oxygen vacancies was 0.8 eV off. All those tests but the oxygen vacancies' had VASP's energies for the supercells, and not our DFT code's. The cells weren't relaxed again in our DFT code, which would usually change the energies only slightly."}, "notes": ["The remaining notes are on the crystal's structure and ground state.", "The gap in r²SCAN is typically 20 to 30% too narrow, by our tests."], "caution": "Some of these results are doubtful; see the notes after them.", "values": {"host_band_gap_eV": 5.39, "stable_charges": null, "transition_levels": [{"charges": "+2/+1", "above_valence_band_eV": 0.51, "below_conduction_band_eV": 4.89}, {"charges": "+1/0", "above_valence_band_eV": 2.06, "below_conduction_band_eV": 3.34}, {"charges": "0/-1", "above_valence_band_eV": null, "below_conduction_band_eV": null}, {"charges": "-1/-3", "above_valence_band_eV": null, "below_conduction_band_eV": null}], "formation_energy_with_fermi_level_at_valence_band_top_eV": {"+3": 2.8, "+2": 2.04, "+1": 2.54, "0": 4.6, "-1": null, "-3": 12.06}, "formation_energy_with_fermi_level_in_mid_gap_eV": null, "growth_for_these_energies": {"chemical_potentials_from_elements_at_0_K_eV": {"N": -0.96}, "in_equilibrium_with": ["solid K₃P₇ (structure by analogy)", "solid K₂P₃ from the Materials Project"]}, "unpaired_electrons": {"+2": 1, "+1": 0, "0": 1, "-1": 0, "-3": 0}}, "structure": {"cell": {"a": 10.409}, "sites": [["K", "4a", 0.375, 0.375, 0.375], ["K", "8c", 0.7506, 0.7506, 0.7506], ["P", "24e", 0.0334, 0.8221, 0.5516], ["N", "8c", 0.2037, 0.2037, 0.2037], ["N", "12d", 0.125, 0.1976, 0.4476], ["N", "24e", 0.0139, 0.3556, 0.2791]], "relaxed_in": "r²SCAN", "starting_structure": "a calculated one from the Materials Project"}, "ground_state": {"method": "r²SCAN", "program": "our DFT code", "energy_above_hull_meV_per_atom": 0, "magnetic_order": "none"}, "notes_on_the_results": {"notes": ["Charges from +3 to −3 were calculated, in a supercell of 80 atoms whose images lie 10.4 Å apart. There, at one mean-value k-point, away from Γ, VASP relaxed 23 defect structures with PBEsol, and then, with r²SCAN, the best at each charge that the defect held. A relaxation stops, often at its first step in the second functional, once it is predicted to gain under 4 meV more in the first or 8 meV in the second, and that gain is counted. One that runs out of steps may have up to 50 meV left. The size correction (after Kumagai and Oba) uses a static permittivity of 8.5.", "Aligned by the mean electrostatic potential, HSE06's valence-band top lies 0.64 eV below r²SCAN's, and its conduction-band bottom 0.17 eV above r²SCAN's, whose gap is 4.58 eV with the supercell's settings. Unless it is said below, a deep level stays put while those edges move, so its depth changes by that edge's shift.", "The formation energies and levels are from single points in our DFT code with r²SCAN, at the same k-point, on the structures that VASP relaxed: the perfect cell's and the defect's at charges of +3, +2, +1, 0, −1, −2 and −3, and also as the trapped hole distorts it. The elements' energies are our DFT code's too, as the chemical potentials are. The structures, the spins, the orbitals that decide which states count and the relaxation that follows a capture are VASP's. So are r²SCAN's own gap and band edges above, and the energy by which the perfect crystal traps a carrier, which therefore compares only roughly with the energies here.", "At a charge of −3, it has 2 P at 1.63 Å, and 2 P atoms have moved 1.2 Å towards it. At a charge of 0, with one unpaired electron and 76% of the atoms' spin on one N, it has 1 N at 1.38 Å. At a charge of +1, it has 1 N at 1.23 Å. At a charge of +2, with one unpaired electron and 61% of the atoms' spin on one N, it has 1 N at 1.19 Å.", "At a charge of −1 it or the atoms near it can rearrange, but the best such structure that was found misses being stable by 0.29 eV where it comes nearest: it has 1 N at 1.43 Å and 1 P at 1.59 Å, and one N atom has moved 1.0 Å away from it.", "By these energies the crystal can't form from N₂ at 1000 K and 1 bar (−1.03 eV for N), so the growth that needs the least of that gas is taken, whether or not it is the best. From its element at 0 K, whatever else that would form, it costs 0.96 eV less.", "The following capture's numbers are only for information, and aren't settled, since the energy of one of its two charges isn't. At a charge of −1 the defect can capture a hole from the valence-band top, which frees 2.78 eV. The atoms then rearrange, by 22.5 amu^½ Å in mass-weighted distance, and give 1.81 eV to phonons, so the emission peaks at 0.97 eV. Of that relaxation, 0.33 eV is the correction for the cell's size, mostly for the ions' polarisation beyond it. The motion and its forces are only those within the cell. An atom moves by 1.5 Å or more, so that distance is too long if a like site lies nearer. By the forces that set off that motion, the phonons' mean energy is 48 meV, and so the Huang–Rhys factor is 38. That makes the band 0.70 eV wide at half its height in the cold, and 0.81 eV at 300 K. The two states' parabolas cross 0.13 eV up, which is the classical barrier to capture without light. Any error in HSE06's gap passes into these energies. This capture is at the level (0/−1), 2.78 eV above the valence-band top and 2.61 eV below the conduction-band bottom. That isn't among the levels above, since the state at a charge of −1 misses being stable by 0.29 eV where it comes nearest. In that state, it has 1 N at 1.43 Å and 1 P at 1.59 Å, and one N atom has moved 1.0 Å away from it.", "The closed shell at a charge of −1 came out unstable beside a stable open one, from whose structure it wasn't started. So a lower form or spin of it may have been missed, and its energy and levels aren't settled. That charge may be the lowest in mid-gap, so the energy there isn't settled.", "These numbers aren't settled, and are only for information. The charges that came out stable are +2, +1, 0 and −3. With the Fermi level at the valence-band top, the formation energy came out at 7.38 eV at a charge of −1. Counted from the valence-band top, the runs put the level (0/−3) at 2.49 eV. In mid-gap the formation energy came out at 3.97 eV.", "With the Fermi level at the valence-band top, the formation energy is 10.02 eV at a charge of −2. By these runs that charge is never stable.", "With the Fermi level less than 1.37 eV below the conduction-band bottom its energy is below zero, so it would form until it had pushed the Fermi level back.", "At a charge of +3, where it isn't stable, the last carriers may be the band's own, which only so small a cell holds near the defect. The size correction reaches 2.0 eV, so the energy at a charge of +3 is less sure. The level (+2/+1) lies inside r²SCAN's own valence band, and would leave the gap if it moved with that edge to HSE06's. By this method, the last hole at a charge of +2 is bound hardly more deeply, if at all, than one that traps itself in the perfect crystal, which gains 0.32 eV with its self-interaction avoided. So it may belong or pass to the host, and that charge may not be stable. Each charge's spin was chosen at a k-point that splits degenerate levels, and in PBEsol unless another came close there, so a higher one may be the true one. Only its likeliest places were calculated, so a lower one may have been missed. Only the nearest neighbours are listed, so longer bonds may be left out. HSE06 often makes so wide a gap too narrow, by a few tenths of an eV or, in the widest, by over 2 eV, so levels may lie further from one edge or both than is given, and one just inside the true gap may be missed. The edges' error also passes into the formation energies of charged states, and of those with a shallow or localised carrier."]}, "run_times": {"this_property": ["Our DFT code, r²SCAN single point (80 atoms, 3×3×3 k-mesh): 14 s on 16 vCPUs (Intel Xeon).", "Our DFT code, HSE06 single point (80 atoms, 4 k-points): 1.7 min on 32 vCPUs (Intel Xeon).", "Our DFT code, r²SCAN single point with band energies (80 atoms, 3×3×3 k-mesh, bands at 4 k-points): 13 s on 16 vCPUs (AMD EPYC).", "Our DFT code, r²SCAN DFPT Γ-point phonons, permittivity and Born charges with their ground state (80 atoms, 3×3×3 k-mesh, further k-points of its own for the field's response): 4.7 min on 16 vCPUs (AMD EPYC).", "pydefect, finite-size charge corrections, 36 runs: 2 to 5 s each on 4 vCPUs, summing to 92 s.", "Our DFT code, r²SCAN single point, 9 runs (1 k-point): from 19 s (81 atoms, charged cell) to 2.7 min (80 atoms) on 4 vCPUs (Intel Xeon), summing to 8.6 min.", "Our DFT code, r²SCAN single point with band energies (80 atoms, 3×3×3 k-mesh, bands at 11 k-points): 1.9 min on 4 vCPUs (Intel Xeon).", "Its runs, timed or not, include those on the perfect crystal, and any on an element, but not those behind its hull of competing phases."]}}